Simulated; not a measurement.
{"subject": "2H-WS₂ with F on 2.08% of the S sites (7.7×10²⁰ cm⁻³)", "series": ["Dopants on 2.08% of the S sites of 2H-WS₂ (7.7×10²⁰ cm⁻³)", "F on S in 2H-WS₂"], "host": {"name": "2H-WS₂", "space_group": "P6_3/mmc", "conventional_vectors_ang": {"a": [3.17, 0.0, 0.0], "b": [-1.585, 2.746, 0.0], "c": [0.0, 0.0, 12.494]}, "about": "Its lattice was relaxed beforehand in our DFT code, with r²SCAN+rVV10. It's the bulk layered crystal, and not a monolayer. Where the cell has several layers, only one holds a dopant.", "conduction_edge_at": "0.53 of the way from Γ to K", "valence_edge_at": "Γ"}, "cell": {"about": "One neutral dopant in a periodic cell with the undoped lattice, so the dopants form an ordered array, all of them substitutional, with no pairs, clusters or compensating defects. It doesn't show whether so much can be dissolved, or how much of it would be active in a real sample. In particular, one neutral dopant can't form a negative DX centre by taking another's electron.", "formula": "W24S47F", "nearest_dopants_apart_ang": 11.0, "vectors_ang": [[0.0, -10.983, 0.0], [-9.511, -5.491, 0.0], [0.0, 0.0, -12.494]]}, "structure": {"method": "r²SCAN+rVV10 in VASP 6.6.1 (our patched build), on a k-mesh of 3×3×3, through Γ, with our own optimiser. PBEsol first relaxed 6 starts with no symmetry in a cell of 72 atoms: the dopant on its site, with its neighbours moved out or in, with a bond broken in either of two ways, and shaken. r²SCAN+rVV10 then relaxed the lowest few there, each with the symmetry that it nearly had, and the best once more with no symmetry and a bond stretched. A form with less symmetry is taken only if it's lower by about 0.03 eV. In r²SCAN+rVV10, a dopant whose valence differs from the replaced atom's began with a moment, and unless one is given lost it, or was lower without it. A hybrid's own relaxation, which wasn't run, might trap a carrier that this leaves free.", "site": "S site, beside 3 W", "point_group": "m", "keeps_the_site's_symmetry": false, "dopant's_move_ang": 0.38, "bonds_ang": ["W 2.162", "W 2.162", "W 2.706"], "moment_bohr_magnetons": 1.0, "the_replaced_atom's_bonds_ang": ["W 2.409", "W 2.409", "W 2.409"], "atoms_near_the_dopant_ang": ["F 0.000 0.000 0.000", "W -1.565 -0.593 1.368", "W 1.565 -0.593 1.368", "W 0.000 2.248 1.507", "S -1.582 -2.413 -0.195", "S 1.582 -2.413 -0.195", "S 0.000 0.343 2.922", "S 3.129 0.336 -0.197", "S -3.129 0.336 -0.197", "S -1.540 3.046 -0.154", "S 1.540 3.046 -0.154", "W 0.000 -3.314 1.381", "S -1.581 -0.584 -3.291", "S 1.581 -0.584 -3.291", "S 0.000 2.156 -3.291", "W 3.148 2.156 1.383", "W -3.148 2.156 1.383", "S -1.600 -2.396 2.940", "S 1.600 -2.396 2.940"], "other_forms": [{"energy_over_it_eV": 0.24, "site": "S site, beside 3 W", "point_group": "3m", "keeps_the_site's_symmetry": true, "dopant's_move_ang": 0.18, "bonds_ang": ["W 2.298", "W 2.298", "W 2.298"], "moment_bohr_magnetons": 0.96}], "notes": ["Another site or form lies close, and the other methods might prefer it."]}, "lattice_strain": {"method": "r²SCAN+rVV10 in VASP 6.6.1 (our patched build): the doped cell's stress, less the undoped cell's and corrected for the plane waves' cutoff and the forces left on its atoms, over the host's stiffness. This is the strain that would free the cell, to first order, averaged over the dopant's orientations. It includes the free carriers' own effect. The bands below are at the undoped lattice, and the gap's further change is the undoped host's under this strain, in r²SCAN+rVV10.", "known_error": "Against measured lattices, for 17 dopants in Si, Ge, diamond, GaAs, GaSb and two oxides, the median error in the strain over the dopants' density was 0.25 Å³, or 9%, with every sign right, which passed our check. In those oxides, Nb's in SrTiO₃ was 1% too large, and Sn's in In₂O₃ 37% too small. It has no layered host.", "mean_linear_strain_percent": -0.088, "by_axis_percent": {"across c": -0.099, "along c": -0.066}, "linear_strain_over_the_dopants'_density_ang3": -1.15, "gap's_further_change_eV": -0.002}, "bands": {"method": "Each method is a self-consistent run in VASP 6.6.1 (our patched build) on the structure above, with a Gaussian smearing of 0.08 eV and no spin–orbit coupling. Our own script unfolds its orbitals by projecting them on the host's Bloch states. A doped cell's band edge is where most of the weight of the host's edge state has gone, so the dopant's own states may lie in the gap beyond it. Where the dopant splits degenerate states, an edge or valley is the mean of those that fold onto one k-point of the cell. Changes are from the same cell with no dopant, and an edge's own shift is against the mean potential at the cores of the host's atoms beyond the dopant's neighbours. A share on an atom is that of the weight within all the atoms' spheres. Carriers count as free where over half of their orbital (or 35%, if that gives a whole number of them) lies on the host's few states nearest the edge, or nearly all on its nearest dozen, and the edge itself holds some. Two filled orbitals that share one such state evenly count as one. The plane waves reach 430 eV, with the PAW files F, S_GW and W_sv. Levels are from the doped cell's valence edge, and their ranges are over the k-points that were run. The dopant's own are the states with over a quarter of their weight on it, within the energies that were looked at.", "known_error": "Which of a dopant's carriers are bound, and its own levels, weren't checked against measurements, and one dopant in a cell can't be a mixture of charge states. Mo on 6.25% of In₂O₃'s In sites has no free electrons here in HSE06, though measured Mo-doped films have 2 to 5×10²⁰ cm⁻³. In our tests on F in ZnO and Al in Si, a cutoff of 620 eV with finer grids moved the meta-GGAs' change of gap, Fermi level and mass by at most 1%. For Al in 54 atoms of Si, a finer k-mesh moved HSE06's by 3%, 1% and under 1%. The array's shape matters. For 147 dopants in two shapes of cell, scaled to one concentration, r²SCAN's change of gap differed by a median of 0.012 eV (28% of it), and for one in ten by over 0.04 eV, or more than its own size. ", "r²SCAN, a meta-GGA": {"k_mesh": "3×3×3, through Γ", "spin": "It was started with a moment, and the array's moments are all parallel. An edge's level is the two spins' mean.", "outcome": "It gives no free carriers.", "moment_bohr_magnetons": {"cell": 1.0, "in_the_dopant's_sphere": 0.05, "in_its_neighbours'": 0.68}, "undoped_gap_eV": 1.149, "gap_change_eV": 0.0, "conduction_edge": {"shift_eV": -0.011, "weight_kept_percent": 87, "on_the_dopant_percent": 0.8, "split_in_the_majority_spin_between": [{"shift_eV": -0.066, "weight_percent": 28}, {"shift_eV": 0.008, "weight_percent": 53}, {"shift_eV": 0.175, "weight_percent": 13}], "minority_spin_over_majority_eV": -0.01}, "valence_edge": {"shift_eV": -0.011, "weight_kept_percent": 98, "on_the_dopant_percent": 0.2, "minority_spin_over_majority_eV": 0.016}, "gap_between_the_cell's_filled_and_empty_bands_at_the_k_points_run_eV": 0.678, "next_valleys": [{"band": "conduction", "at": "0.25 of the way from K to H", "from_the_edge_when_undoped_eV": 0.169, "change_eV": 0.013}], "impurity_bands_in_the_gap": [{"spin": "majority", "mean_eV": 0.3, "range_eV": [0.26, 0.32], "filled_percent": 100, "on_the_dopant_percent": 6, "on_its_neighbours_percent": 62, "can_hold_electrons": 1}], "energies_looked_at_eV": [-1.1, 2.3], "notes": ["The cell's own gap is narrower than that between these edges, since other states lie between them."]}, "TASK, a meta-GGA made for band gaps": {"k_mesh": "3×3×3, through Γ", "spin": "It was started with a moment, and the array's moments are all parallel. An edge's level is the two spins' mean.", "outcome": "It gives no free carriers.", "moment_bohr_magnetons": {"cell": 1.0, "in_the_dopant's_sphere": 0.04, "in_its_neighbours'": 0.81}, "undoped_gap_eV": 1.373, "gap_change_eV": 0.014, "conduction_edge": {"shift_eV": 0.001, "weight_kept_percent": 85, "on_the_dopant_percent": 0.5, "split_in_the_majority_spin_between": [{"shift_eV": -0.087, "weight_percent": 16}, {"shift_eV": 0.009, "weight_percent": 64}, {"shift_eV": 0.154, "weight_percent": 10}], "minority_spin_over_majority_eV": -0.007}, "valence_edge": {"shift_eV": -0.013, "weight_kept_percent": 97, "on_the_dopant_percent": 0.3, "minority_spin_over_majority_eV": 0.022}, "gap_between_the_cell's_filled_and_empty_bands_at_the_k_points_run_eV": 0.894, "next_valleys": [{"band": "conduction", "at": "0.25 of the way from K to H", "from_the_edge_when_undoped_eV": 0.023, "change_eV": -0.016}], "impurity_bands_in_the_gap": [{"spin": "majority", "mean_eV": 0.31, "range_eV": [0.27, 0.33], "filled_percent": 100, "on_the_dopant_percent": 6, "on_its_neighbours_percent": 62, "can_hold_electrons": 1}], "energies_looked_at_eV": [-1.2, 2.5], "notes": ["The cell's own gap is narrower than that between these edges, since other states lie between them."]}, "LAK, a meta-GGA made for gaps and bonding": {"k_mesh": "3×3×3, through Γ", "spin": "It was started with a moment, and the array's moments are all parallel. An edge's level is the two spins' mean.", "outcome": "It gives no free carriers.", "moment_bohr_magnetons": {"cell": 1.0, "in_the_dopant's_sphere": 0.05, "in_its_neighbours'": 0.76}, "undoped_gap_eV": 1.193, "gap_change_eV": 0.004, "conduction_edge": {"shift_eV": -0.009, "weight_kept_percent": 87, "on_the_dopant_percent": 0.7, "split_in_the_majority_spin_between": [{"shift_eV": -0.075, "weight_percent": 26}, {"shift_eV": 0.007, "weight_percent": 54}, {"shift_eV": 0.161, "weight_percent": 14}], "minority_spin_over_majority_eV": -0.006}, "valence_edge": {"shift_eV": -0.013, "weight_kept_percent": 95, "on_the_dopant_percent": 0.4, "minority_spin_over_majority_eV": 0.02}, "gap_between_the_cell's_filled_and_empty_bands_at_the_k_points_run_eV": 0.926, "next_valleys": [{"band": "conduction", "at": "0.25 of the way from K to H", "from_the_edge_when_undoped_eV": 0.164, "change_eV": 0.013}], "impurity_bands_in_the_gap": [{"spin": "majority", "mean_eV": 0.14, "range_eV": [0.09, 0.15], "filled_percent": 100, "on_the_dopant_percent": 6, "on_its_neighbours_percent": 61, "can_hold_electrons": 1}], "energies_looked_at_eV": [-1.1, 2.3], "notes": ["The cell's own gap is narrower than that between these edges, since other states lie between them."]}, "no_result": {"HSE06": "It wasn't run in this cell."}, "agreement": "The methods agree on the number of free carriers. At the undoped lattice the gap changes by no more than 0.01 eV in r²SCAN and LAK, and widens in TASK."}, "run_times": ["PBEsol relaxation of a doped cell in VASP, 6 runs (72 atoms): 513 to 1,172 s each on 8 vCPUs (AMD EPYC, Intel Xeon).", "r²SCAN+rVV10 relaxation of a doped cell in VASP, 3 runs (72 atoms): 2,224 to 4,149 s each on 32 vCPUs (Intel Xeon).", "r²SCAN bands of the doped cell in VASP (72 atoms): 2,426 s on 32 vCPUs (AMD EPYC).", "r²SCAN bands of the undoped cell in VASP (72 atoms): 937 s on 32 vCPUs (AMD EPYC).", "TASK bands of the doped cell in VASP (72 atoms): 2,163 s on 32 vCPUs (AMD EPYC).", "TASK bands of the undoped cell in VASP (72 atoms): 1,331 s on 32 vCPUs (AMD EPYC).", "LAK bands of the doped cell in VASP (72 atoms): 2,043 s on 32 vCPUs (Intel Xeon).", "LAK bands of the undoped cell in VASP (72 atoms): 1,032 s on 32 vCPUs (AMD EPYC).", "r²SCAN+rVV10 stress of the doped cell in VASP (72 atoms): 2,384 s on 32 vCPUs (AMD EPYC).", "r²SCAN+rVV10 stress of the undoped cell in VASP (72 atoms): 695 s on 32 vCPUs (Intel Xeon)."]}